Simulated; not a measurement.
{"series": "Core levels after adsorption of TiI4 on Si(100)", "what_changes": "how the surface is ended", "about": "These values are gathered from the members' own records, and the series may have further members that aren't given here. A pair of members is compared in the methods that have both. The methods disagree on it if two put it in opposite orders, each by more than any stated margin, and it's otherwise too close to tell if one is within that margin. Signs are counted likewise. A percentage is null where the mean size is within the margin. Agreement between methods doesn't show that they're right.", "quantities": [{"quantity": "Ti 2p3/2 binding energy from the clean face's vacuum level, in eV", "methods_and_checks": ["Plane-wave PAW DFT in VASP 6.6.1, as the difference of total energies with and without a core hole, corrected on a surface for the hole's periodic images. Each functional takes the same structure, which r²SCAN+rVV10 in our DFT code relaxed, mostly from a learned potential's proposal. Each element's binding energies are tied to one measured line, so the functionals' agreement on their size shows little, and it's their changes between members that test them. The runs have a frozen core, and on our test molecules r²SCAN's 2p shifts of Al, Si, P and S were on average 6 to 7% larger than all-electron PySCF's, by up to 0.6 eV, and some metals' were off by as large a share or more. A small shift whose initial- and final-state parts nearly cancel can be off by a larger one. A member with unlike atoms of an element gives the sort that its note names. Unless the quantity names an element, that atom can be of another element from one member to the next, as the one that binds comes first. Outside metals each face has its own zero, its vacuum level, so a change of binding energy between faces includes that of their potentials, and spectra wouldn't show it as it stands. Members can differ in their site and coverage, and their own records have the known errors."], "members": [{"member": "bare Si(100), with buckled dimers (p(2×2))", "note": "Its energy was slow to settle, probably as electrons drifted into a level that the hole pulls down, so every functional's value may include some or all of that transfer.", "r²SCAN": 459.53, "HSE06": 458.75, "PBEsol": 459.65}, {"member": "Si(100)-(2×1), with one OH and one H on each dimer, and every OH on the same side of the row", "note": "Its energy was slow to settle, probably as electrons drifted into a level that the hole pulls down, so every functional's value may include some or all of that transfer.", "r²SCAN": 460.91, "HSE06": 461.06, "PBEsol": 460.61}], "agreement": {"margin": 0.1, "all methods": {"on_each_member's_sign": {"agree": 2, "disagree": 0}, "on_each_pair's_order": {"agree": 1, "disagree": 0}}, "HSE06 against r²SCAN": {"on_each_member's_sign": {"agree": 2, "disagree": 0}, "on_each_pair's_order": {"agree": 1, "disagree": 0}, "mean_difference": -0.315, "mean_absolute_difference_as_percent_of_the_mean_size": 0.1, "mean_absolute_difference_in_changes_between_members_as_percent_of_their_mean_size": 67.4}, "PBEsol against r²SCAN": {"on_each_member's_sign": {"agree": 2, "disagree": 0}, "on_each_pair's_order": {"agree": 1, "disagree": 0}, "mean_difference": -0.09, "mean_absolute_difference_as_percent_of_the_mean_size": 0.0, "mean_absolute_difference_in_changes_between_members_as_percent_of_their_mean_size": 30.4}}}, {"quantity": "shift from free TiI4's Ti bonded to 4 I, in eV", "methods_and_checks": ["Plane-wave PAW DFT in VASP 6.6.1, as the difference of total energies with and without a core hole, corrected on a surface for the hole's periodic images. Each functional takes the same structure, which r²SCAN+rVV10 in our DFT code relaxed, mostly from a learned potential's proposal. Each element's binding energies are tied to one measured line, so the functionals' agreement on their size shows little, and it's their changes between members that test them. The runs have a frozen core, and on our test molecules r²SCAN's 2p shifts of Al, Si, P and S were on average 6 to 7% larger than all-electron PySCF's, by up to 0.6 eV, and some metals' were off by as large a share or more. A small shift whose initial- and final-state parts nearly cancel can be off by a larger one. A member with unlike atoms of an element gives the sort that its note names. Unless the quantity names an element, that atom can be of another element from one member to the next, as the one that binds comes first. Outside metals each face has its own zero, its vacuum level, so a change of binding energy between faces includes that of their potentials, and spectra wouldn't show it as it stands. Members can differ in their site and coverage, and their own records have the known errors."], "members": [{"member": "bare Si(100), with buckled dimers (p(2×2))", "note": "Its energy was slow to settle, probably as electrons drifted into a level that the hole pulls down, so every functional's value may include some or all of that transfer.", "r²SCAN": -3.61, "HSE06": -4.32, "PBEsol": -3.17}, {"member": "Si(100)-(2×1), with one OH and one H on each dimer, and every OH on the same side of the row", "note": "Its energy was slow to settle, probably as electrons drifted into a level that the hole pulls down, so every functional's value may include some or all of that transfer.", "r²SCAN": -2.23, "HSE06": -2.02, "PBEsol": -2.21}], "agreement": {"margin": 0.1, "all methods": {"on_each_member's_sign": {"agree": 2, "disagree": 0}, "on_each_pair's_order": {"agree": 1, "disagree": 0}}, "HSE06 against r²SCAN": {"on_each_member's_sign": {"agree": 2, "disagree": 0}, "on_each_pair's_order": {"agree": 1, "disagree": 0}, "mean_difference": -0.25, "mean_absolute_difference_as_percent_of_the_mean_size": 15.8, "mean_absolute_difference_in_changes_between_members_as_percent_of_their_mean_size": 66.7}, "PBEsol against r²SCAN": {"on_each_member's_sign": {"agree": 2, "disagree": 0}, "on_each_pair's_order": {"agree": 1, "disagree": 0}, "mean_difference": 0.23, "mean_absolute_difference_as_percent_of_the_mean_size": 7.9, "mean_absolute_difference_in_changes_between_members_as_percent_of_their_mean_size": 30.4}}}, {"quantity": "I 3d5/2 binding energy from the clean face's vacuum level, in eV", "methods_and_checks": ["Plane-wave PAW DFT in VASP 6.6.1, as the difference of total energies with and without a core hole, corrected on a surface for the hole's periodic images. Each functional takes the same structure, which r²SCAN+rVV10 in our DFT code relaxed, mostly from a learned potential's proposal. Each element's binding energies are tied to one measured line, so the functionals' agreement on their size shows little, and it's their changes between members that test them. The runs have a frozen core, and on our test molecules r²SCAN's 2p shifts of Al, Si, P and S were on average 6 to 7% larger than all-electron PySCF's, by up to 0.6 eV, and some metals' were off by as large a share or more. A small shift whose initial- and final-state parts nearly cancel can be off by a larger one. A member with unlike atoms of an element gives the sort that its note names. Unless the quantity names an element, that atom can be of another element from one member to the next, as the one that binds comes first. Outside metals each face has its own zero, its vacuum level, so a change of binding energy between faces includes that of their potentials, and spectra wouldn't show it as it stands. Members can differ in their site and coverage, and their own records have the known errors."], "members": [{"member": "bare Si(100), with buckled dimers (p(2×2))", "note": "", "r²SCAN": 625.15, "HSE06": 625.15, "PBEsol": 625.08}, {"member": "Si(100)-(2×1), with one OH and one H on each dimer, and every OH on the same side of the row", "note": "Its energy was slow to settle, probably as electrons drifted into a level that the hole pulls down, so every functional's value may include some or all of that transfer.", "r²SCAN": 624.12, "HSE06": 624.24, "PBEsol": 624.13}], "agreement": {"margin": 0.1, "all methods": {"on_each_member's_sign": {"agree": 2, "disagree": 0}, "on_each_pair's_order": {"agree": 1, "disagree": 0}}, "HSE06 against r²SCAN": {"on_each_member's_sign": {"agree": 2, "disagree": 0}, "on_each_pair's_order": {"agree": 1, "disagree": 0}, "mean_difference": 0.06, "mean_absolute_difference_as_percent_of_the_mean_size": 0.0, "mean_absolute_difference_in_changes_between_members_as_percent_of_their_mean_size": 11.7}, "PBEsol against r²SCAN": {"on_each_member's_sign": {"agree": 2, "disagree": 0}, "on_each_pair's_order": {"agree": 1, "disagree": 0}, "mean_difference": -0.03, "mean_absolute_difference_as_percent_of_the_mean_size": 0.0, "mean_absolute_difference_in_changes_between_members_as_percent_of_their_mean_size": 7.8}}}, {"quantity": "shift from free TiI4's I bonded to Ti, in eV", "methods_and_checks": ["Plane-wave PAW DFT in VASP 6.6.1, as the difference of total energies with and without a core hole, corrected on a surface for the hole's periodic images. Each functional takes the same structure, which r²SCAN+rVV10 in our DFT code relaxed, mostly from a learned potential's proposal. Each element's binding energies are tied to one measured line, so the functionals' agreement on their size shows little, and it's their changes between members that test them. The runs have a frozen core, and on our test molecules r²SCAN's 2p shifts of Al, Si, P and S were on average 6 to 7% larger than all-electron PySCF's, by up to 0.6 eV, and some metals' were off by as large a share or more. A small shift whose initial- and final-state parts nearly cancel can be off by a larger one. A member with unlike atoms of an element gives the sort that its note names. Unless the quantity names an element, that atom can be of another element from one member to the next, as the one that binds comes first. Outside metals each face has its own zero, its vacuum level, so a change of binding energy between faces includes that of their potentials, and spectra wouldn't show it as it stands. Members can differ in their site and coverage, and their own records have the known errors."], "members": [{"member": "bare Si(100), with buckled dimers (p(2×2))", "note": "", "r²SCAN": -1.0, "HSE06": -1.05, "PBEsol": -1.09}, {"member": "Si(100)-(2×1), with one OH and one H on each dimer, and every OH on the same side of the row", "note": "Its energy was slow to settle, probably as electrons drifted into a level that the hole pulls down, so every functional's value may include some or all of that transfer.", "r²SCAN": -2.03, "HSE06": -1.97, "PBEsol": -2.05}], "agreement": {"margin": 0.1, "all methods": {"on_each_member's_sign": {"agree": 2, "disagree": 0}, "on_each_pair's_order": {"agree": 1, "disagree": 0}}, "HSE06 against r²SCAN": {"on_each_member's_sign": {"agree": 2, "disagree": 0}, "on_each_pair's_order": {"agree": 1, "disagree": 0}, "mean_difference": 0.005, "mean_absolute_difference_as_percent_of_the_mean_size": 3.6, "mean_absolute_difference_in_changes_between_members_as_percent_of_their_mean_size": 10.7}, "PBEsol against r²SCAN": {"on_each_member's_sign": {"agree": 2, "disagree": 0}, "on_each_pair's_order": {"agree": 1, "disagree": 0}, "mean_difference": -0.055, "mean_absolute_difference_as_percent_of_the_mean_size": 3.6, "mean_absolute_difference_in_changes_between_members_as_percent_of_their_mean_size": 6.8}}}]}